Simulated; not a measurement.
{"formula": "Sc4FeRu", "space_group": "P4/mmm", "property": "magnetic ground state among collinear orders", "method": {"name": "r²SCAN", "program": "dft", "known_error": "On metals of V to Ni other than oxides and halides in our tests, it told rightly whether a magnet has a net moment or is an antiferromagnet in 82 of 96, made strong magnets' net moments 14% too large on average, and gave moments to 13 of 22 that have no magnetic order. Its competing phases and elements may have used any of our builds. Put on one zero, their energies agreed within 0.13 meV per atom in nine of ten, but about one magnetic run in fifty ended in another state."}, "notes": ["The moments are spins alone, and a site's is that within a sphere whose radius is about 0.4 of its atom's shortest bond.", "A label such as Sc2 counts that element's sites, in the structure's order.", "r²SCAN puts the magnetic metals Cr, Fe and Co too low in energy beside many of their compounds, so one that has been made can seem unstable, most of all where that element is among its competing phases.", "Plain r²SCAN's moments in the antiferromagnetic metals that we tested were about right where the measured ones are large, but 1 to 2 μB too high where those are about 2 μB or less. Plain r²SCAN also gives moments, small or large, to many metals that have no magnetic order."], "caution": "Some of these results are doubtful; see the notes after them.", "values": {"magnetic_order": "antiferromagnetic", "kind_of_order_is_decided_in_this_method": false, "net_moment_μB_per_formula_unit": 0.0, "site_moments_μB": {"Sc2": [0.28, -0.28], "Fe": [1.86, -1.86]}, "list_of_orders": [{"order": "the ground state's order (spins opposed in none of the Fe–Fe pairs at 3.19 Å, none at 4.52 Å and all at 11.35 Å)", "energy_meV_per_magnetic_atom": -8.9}, {"order": "spins opposed in half of the Fe–Fe pairs at 3.19 Å, half at 4.52 Å and none at 11.35 Å (0.6 μB on Fe)", "energy_meV_per_magnetic_atom": -5.6}, {"order": "spins opposed in all of the Fe–Fe pairs at 3.19 Å, none at 4.52 Å and all at 11.35 Å (0.6 μB on Fe)", "energy_meV_per_magnetic_atom": -2.2}, {"order": "spins opposed in all of the Fe–Fe pairs at 3.19 Å, none at 4.52 Å and none at 11.35 Å (0.5 μB on Fe)", "energy_meV_per_magnetic_atom": -1.6}, {"order": "parallel spins on Fe (0.3 μB on Fe)", "energy_meV_per_magnetic_atom": 0}]}, "structure": {"cell": {"a": 3.232, "c": 11.248}, "sites": [["Sc", "2g", 0, 0, 0.3654], ["Sc", "2h", 0.5, 0.5, 0.1319], ["Fe", "1a", 0, 0, 0], ["Ru", "1d", 0.5, 0.5, 0.5]], "relaxed_in": "r²SCAN", "starting_structure": "a calculated one from the Alexandria database"}, "ground_state": {"method": "r²SCAN", "program": "dft", "energy_above_hull_meV_per_atom": 61}, "notes_on_the_results": {"notes": ["By their coarse meshes of k-points, the list's energies can be several meV off.", "The magnetic order is undecided, since the lowest states are too close to rank with confidence. One of them has a net moment of 0.7 μB per formula unit, and the values are for another. Spins are parallel out to 10.22 Å, and opposed in all of the Fe–Fe pairs at 11.25 Å and in none at 11.65 Å. The spins form alternating (001) layers, 11.2 Å apart.", "This is the lowest state found from 12 collinear starts. The list's distances and energies, per Fe, are from rougher runs with fewer k-points, on the structure relaxed from parallel spins. With the two compared states relaxed and with the full k-points, this state lies 1.3 meV per Fe below parallel spins. The list leaves out further states, from −1.3 up."]}}